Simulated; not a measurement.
{"formula": "In2O3", "space_group": "Ia-3", "property": "point defect", "of": {"defect": "interstitial F"}, "method": {"name": "DD-RSH-CAM supercell at one k-point, with the atoms relaxed from where r²SCAN left them after a search in PBEsol, and corrected for its size, with r²SCAN's changes of energy in a larger supercell of 160 atoms", "program": "VASP 6.6.1, with our DFT code for the band gap and the permittivities, and pydefect 0.10.1 for the correction", "known_error": "This sort of defect wasn't checked systematically, but donors' levels deeper than 0.1 eV were 0.4 eV from measured ones on average, and anion vacancies' 0.2 eV; those tests had no larger supercell and no relaxation in the hybrid. This method failed a later check on impurities of many sorts, though it would have passed without the cases in Ge. It missed 6 of 24 measured levels, and we allowed at most a fifth. With each missed one put at a band edge, it was off by 19% of the gap on average, and a guess of mid-gap by 28%. That leaves out 82 more, which it hadn't settled or hadn't been run for. Of the 17 in hosts other than Ge it missed 3, and was off by 14%, against that guess's 25%."}, "notes": ["Each charge's spin was chosen at a k-point that splits degenerate levels, and in PBEsol unless another came close there, so a higher one may be the true one. Only its likeliest places were calculated, so a lower one may have been missed. Only the nearest neighbours are listed, so longer bonds may be left out.", "The remaining notes are on the crystal's structure and ground state.", "The gap of an oxide of Zn, Cd, In or tetravalent Sn in r²SCAN is often half the real one."], "caution": "Some of these results are doubtful; see the notes after them.", "structure": {"cell": {"a": 10.158}, "sites": [["In", "8a", 0, 0, 0], ["In", "24d", 0.2839, 0, 0.25], ["O", "48e", 0.0954, 0.1402, 0.6321]], "relaxed_in": "r²SCAN", "starting_structure": "a measured one from the Crystallography Open Database"}, "values": {"host_band_gap_eV": 3.7, "stable_charges": [1, 0, -1], "further_charges_may_be_stable": true, "transition_levels": [{"charges": "+1/0", "above_valence_band_eV": 0.42, "below_conduction_band_eV": 3.27}, {"charges": "0/-1", "above_valence_band_eV": 1.97, "below_conduction_band_eV": 1.73}], "capture_of_a_carrier": {"charge_before": 0, "captures": "electron", "zero_phonon_line_eV": 1.73, "relaxation_energy_eV": 1.61, "mean_phonon_energy_meV": 44, "huang_rhys_factor": 36.3, "classical_barrier_to_nonradiative_capture_eV": 0.0, "emission_peak_if_radiative_eV": null, "emission_width_at_300_K_eV": null}}, "ground_state": {"method": "r²SCAN", "program": "our DFT code", "energy_above_hull_meV_per_atom": 0, "magnetic_order": "none"}, "notes_on_the_results": {"notes": ["Charges from +1 to −1 were calculated, in a supercell of 80 atoms whose images lie 10.2 Å apart. There, at one mean-value k-point, away from Γ, VASP relaxed 13 defect structures with PBEsol, and then, with r²SCAN, the best at each charge that the defect held. A relaxation stops, often at its first step in the second functional, once it is predicted to gain under 4 meV more in the first or 8 meV in the second, and that gain is counted. One that runs out of steps may have up to 50 meV left. The size correction (after Kumagai and Oba) uses a static permittivity of 10.5.", "VASP then relaxed the perfect cell and four of the defect's structures in DD-RSH-CAM, on the same lattice. The perfect cell's atoms moved by up to 0.02 Å, which gained 0.05 eV, and the defect's structures were given the same moves beforehand. The valence-band top is the perfect cell's highest level, moved by r²SCAN's step from its k-point to the true top. The gap of 3.70 eV is DD-RSH-CAM's by our DFT code on r²SCAN's structure, plus the 0.01 eV by which relaxing widened it at the cell's k-point. DD-RSH-CAM's share of exact exchange falls from 100% at short range to 23% at long range, which is the inverse of the crystal's electronic permittivity, and is half way between at 0.3 Å.", "With r²SCAN, VASP also relaxed the states that are stable or nearly so in a larger supercell, of 160 atoms whose images lie 14.4 Å apart, and corrected them likewise. That changed their energies by +0.10 eV at 0 and −0.13 eV at −1. DD-RSH-CAM wasn't run in that cell, and its energies at those charges are given the same changes. A still larger cell might move a level by up to as much again, either way.", "As the Fermi level rises through the gap, the defect's charge goes from +1 to 0, then −1. (+1/0) lies 0.42 eV above the valence-band top and 3.27 eV below the conduction-band bottom. (0/−1) lies 1.97 eV above the valence-band top and 1.73 eV below the conduction-band bottom.", "Counting from the valence-band top, the study from r²SCAN's energies, in HSE06's gap of 2.6 eV, has (0/−1) at 1.12 eV. That puts (0/−1) 1.48 eV below HSE06's conduction-band bottom. That study's energy at a charge of 0 isn't plain r²SCAN's, whose self-interaction tends to spread a carrier. The trapped hole's energy is taken from its orbital, as calculated in the same structure without that carrier.", "At a charge of −1, it has 4 In at 2.23 to 2.38 Å and 6 O at 2.45 to 2.52 Å. At a charge of 0, with one unpaired electron and 84% of the atoms' spin on one O, it has 3 In at 2.14 to 2.46 Å and 3 O at 2.31 to 2.52 Å. At a charge of +1, it has 1 O at 1.43 Å.", "The defect's own relaxation in DD-RSH-CAM gained 0.26 eV at +1, 0.09 eV at 0 and 0.02 eV at −1. With self-interaction taken out, the study in r²SCAN traps a hole 1.12 eV from the valence-band top, at a charge of 0. Methods can differ by half an eV or more on such a carrier, even on one structure.", "At a charge of 0 the defect can capture an electron from the conduction-band bottom, which frees 1.73 eV. The atoms then move, by 5.6 amu^½ Å in mass-weighted distance, and give 1.61 eV to phonons, so the emission peaks at 0.12 eV. Of that relaxation, 0.29 eV is the correction for the cell's size, mostly for the ions' polarisation beyond it. The motion and its forces are only those within the cell. By the forces that set off that motion, the phonons' mean energy is 44 meV, and so the Huang–Rhys factor is 36. That makes the band 0.63 eV wide at half its height in the cold, and 0.75 eV at 300 K. The two states' parabolas cross 0.00 eV up, which is the classical barrier to capture without light. Any error in DD-RSH-CAM's gap passes into these energies. Stiff modes rule the phonons' mean energy, so the Huang–Rhys factor is a lower bound. By these energies so much of what the capture frees goes to phonons that it would hardly give light, so its peak and width are only for information. This hybrid's light wasn't checked against measurement.", "No starting structure put a second hole into the first one's distortion, so a state with two may lie lower than any here, which would deepen its level or add one.", "The larger supercell raises the level (+1/0) by 0.10 eV, or 3% of the gap. That move may be false, since the charge +1 wasn't run there and got no change. In the study in r²SCAN, the last hole at a charge of +1 is bound hardly more deeply, if at all, than one that traps itself in the perfect crystal, which gains 0.34 eV with its self-interaction avoided. So it may belong or pass to the host, and that charge may not be stable. In our tests on nine oxides of Zn, Cd or main-group metals, DD-RSH-CAM's gap was always wider than the measured one, by 0.7 eV on average. So this gap may be too wide, and levels may lie nearer one edge or both than is given.", "The functionals r²SCAN, HSE06 and DD-RSH-CAM agree that this defect can turn negative (an acceptor level), but not on whether it can also turn positive (a donor level): in r²SCAN and HSE06 it is stable at a charge of 0 and −1; in DD-RSH-CAM at +1, 0 and −1. A level counts here however deep it is, and needn't dope the crystal. Further charges may be stable in each. The one level that can be compared is (0/−1): r²SCAN, HSE06 and DD-RSH-CAM put it 43%, 33% and 53% of the way up their gaps, and differ by 20% of the gap. These results aren't independent: each hybrid starts from r²SCAN's structures and spins and tries no other charge, and r²SCAN takes HSE06's band edges.", "Across a series of dopants between the atoms in this crystal, r²SCAN and HSE06 agree on the trend of the levels that both give as values. Among 5 dopants, 11 pairs of those levels have the same charges and lie at least 5% of the gap apart in some functional, and both put 11 of these pairs in the same order. That leaves out any level that one of them doesn't settle, on which they may agree less. On whether a dopant can turn positive, negative, both or neither anywhere in the gap, they agree for 7 of the 7 whose stable charges both give. DD-RSH-CAM has too few of those levels to be compared."]}, "run_times": {"this_property": ["Our DFT code, r²SCAN DFPT permittivity and Born charges with their ground state (40 atoms, 3×3×3 k-mesh, further k-points of its own for the field's response): 66 s on 16 vCPUs (AMD EPYC).", "Our DFT code, RPA@r²SCAN dielectric matrix at one q-point with its ground state (40 atoms, 1 k-point, 2,186 empty bands, 100 eV screening cutoff): 75 s on 16 vCPUs (AMD EPYC).", "Our DFT code, DD-RSH-CAM single point (40 atoms, 3×3×3 k-mesh): 2.2 min on 16 vCPUs (AMD EPYC).", "Our DFT code, DD-RSH-CAM's screened stand-in single point with band energies (40 atoms, 3×3×3 k-mesh, bands at 4 k-points): 3.5 min on 32 vCPUs (AMD EPYC).", "Our DFT code, r²SCAN single point (40 atoms, 3×3×3 k-mesh): 7 s on 4 vCPUs (AMD EPYC).", "Our DFT code, HSE06 single point with band energies (40 atoms, 3×3×3 k-mesh, bands at 4 k-points): 1.7 min on 32 vCPUs (AMD EPYC).", "Our DFT code, r²SCAN single point with band energies (40 atoms, 32 k-points, bands at 4 k-points): 18 s on 4 vCPUs (AMD EPYC).", "Our DFT code, r²SCAN DFPT Γ-point phonons, permittivity and Born charges with their ground state (40 atoms, 3×3×3 k-mesh, further k-points of its own for the field's response): 2.6 min on 16 vCPUs (AMD EPYC).", "pydefect, finite-size charge corrections, 29 runs: 2 to 5 s each on 4 vCPUs (AMD EPYC), summing to 89 s.", "Its runs, timed or not, include those on the perfect crystal, and the semilocal search for the defect's structures."]}}